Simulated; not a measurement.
{"formula": "Li2C2O4", "space_group": "P2_1/c", "property": "Seebeck coefficient against doping and temperature", "of": {"carriers": "electrons"}, "method": {"name": "Boltzmann equation at a constant relaxation time, on HSE06's bands with spin–orbit coupling, as our own script fitted them to its levels and r²SCAN's", "program": "The DFT code and BoltzTraP2 26.3.1", "known_error": "In our only tests with gaps over 1 eV in r²SCAN, on three oxides and TiCoSb, whose gaps reach 2.2 eV, it fell short of all 14 measured coefficients, typically by a third. Our checks add no k-points between the lines that a note describes, so a value can occasionally be off by several times what they show, above all where many bands cross near an edge, as in a supercell."}, "notes": ["Each mass is that of one parabolic band with as many electrons and the same conductivity or Seebeck coefficient.", "While one sign of carrier conducts, the coefficient depends on how the relaxation time changes with energy, and not on its length. The second set of values has scattering in proportion to the density of states, which in doped crystals missed measurements by more, nearly always falling short, and sometimes had the wrong sign.", "Doping only moves the Fermi level in the static crystal's bands, which is crude at 10²¹ per cm³. Phonon drag and polarons are left out, and whether the crystal can be so doped or so heated isn't calculated.", "The remaining notes are on the crystal's structure and ground state.", "The gap in r²SCAN is typically 20 to 30% too narrow, by our tests."], "caution": "Some of these results are doubtful; see the notes after them.", "structure": {"cell": {"a": 3.327, "b": 5.145, "c": 9.304, "beta": 104.84}, "sites": [["Li", "4e", 0.1396, 0.0226, 0.2097], ["C", "4e", 0.4037, 0.1343, 0.5096], ["O", "4e", 0.1514, 0.2252, 0.3976], ["O", "4e", 0.5126, 0.2354, 0.6368]], "relaxed_in": "r²SCAN", "starting_structure": "a calculated one from the Materials Project"}, "values": {"net_doping_per_cm3": [1e+18, 1e+19, 1e+20, 1e+21], "seebeck_coefficient_microvolt_per_K": {"300 K": [-709, -511, -312, -119], "600 K": [-770, -572, -374, -177], "900 K": [-807, -608, -410, -213]}, "seebeck_coefficient_with_scattering_by_density_of_states_microvolt_per_K": {"300 K": [-699, -501, -302, -107], "600 K": [-752, -553, -355, -156], "900 K": [-785, -586, -388, -190]}, "seebeck_coefficient_by_axis_microvolt_per_K": {"best conducting": {"300 K": [-711, -512, -314, -122], "600 K": [-773, -575, -377, -181], "900 K": [-806, -608, -409, -212]}, "second": {"300 K": [-706, -508, -309, -115], "600 K": [-763, -565, -366, -170], "900 K": [-803, -604, -406, -210]}, "third": {"300 K": [-715, -517, -320, -142], "600 K": [-820, -622, -425, -237], "900 K": [-890, -692, -494, -300]}}, "conductivity_over_relaxation_time_1e18_per_ohm_m_s": {"300 K": [0.0084, 0.084, 0.84, 8.0], "600 K": [0.0075, 0.075, 0.75, 7.2], "900 K": [0.0067, 0.067, 0.66, 6.3]}, "conductivity_over_relaxation_time_by_axis_1e18_per_ohm_m_s": {"best conducting": {"300 K": [0.015, 0.15, 1.5, 14], "600 K": [0.014, 0.14, 1.4, 13], "900 K": [0.012, 0.12, 1.2, 12]}, "second": {"300 K": [0.01, 0.1, 1.0, 9.4], "600 K": [0.0087, 0.087, 0.86, 8.1], "900 K": [0.0075, 0.075, 0.74, 7.0]}, "third": {"300 K": [0.00031, 0.0031, 0.03, 0.3], "600 K": [0.00034, 0.0034, 0.034, 0.36], "900 K": [0.00041, 0.0041, 0.041, 0.44]}}, "fermi_level_above_the_conduction_band_bottom_eV": {"300 K": [-0.16, -0.1, -0.04, 0.05], "600 K": [-0.36, -0.24, -0.12, 0.02], "900 K": [-0.58, -0.4, -0.22, -0.02]}, "conductivity_mass_in_electron_masses": {"300 K": [3.4, 3.4, 3.4, 3.5], "600 K": [3.7, 3.7, 3.8, 3.9], "900 K": [4.2, 4.2, 4.2, 4.4]}, "seebeck_mass_in_electron_masses": {"300 K": [5.3, 5.3, 5.2, 4.5], "600 K": [4.3, 4.3, 4.2, 3.9], "900 K": [3.8, 3.8, 3.8, 3.6]}, "highest_power_factor_over_relaxation_time_1e10_W_per_m_K2_s": {"300 K": 13, "600 K": 23, "900 K": 29}, "doping_at_that_power_factor_per_cm3": {"300 K": 5e+20, "600 K": 1e+21, "900 K": 1e+21}, "seebeck_coefficient_at_that_power_factor_microvolt_per_K": {"300 K": -172, "600 K": -177, "900 K": -213}, "gap_of_these_bands_eV": 5.34}, "ground_state": {"method": "r²SCAN", "program": "dft", "energy_above_hull_meV_per_atom": 59, "magnetic_order": "none"}, "notes_on_the_results": {"notes": ["The bands are r²SCAN's, corrected by a fit to HSE06's own levels at 59 k-points. Near the edges the fit misses a point that is left out of it by about 4 meV, on average.", "The bands have a gap of 5.34 eV, against a gap of 4.01 eV in r²SCAN with spin–orbit coupling.", "Within 0.3 eV of their bottom, the conduction bands have minima at the zone-boundary point k = (0, 0.5, 0) (one valley, shared by 2 bands). Here k is in the reciprocal axes of the conventional cell. Valleys with a barrier of under 15 meV between them count as one. Where two bands cross, the interpolation can make the crossing look like a valley.", "The sums count the calculated bands' states within 1.2 eV of the band edges, with BoltzTraP2's limit on the Fermi function's argument (fd._FD_XMAX) set to 60. For the second set, our script finds the mean squared velocity at each energy in bins of 0.005 meV, on up to eight randomly shifted k-meshes.", "BoltzTraP2 interpolated the bands from 1,762 k-points that symmetry leaves distinct, and misses further points near the edges by about 1 meV. The crystal's lattice planes lie up to 9.0 Å apart, so each k-point near a band edge was put on a line of 16 across the zone, at right angles to those planes. As a check, the sums were repeated with lines of half as many, and with a Fourier series that is smoother from one line to the next, each time with other random shifts. That changes the given tables of Seebeck coefficients and conductivities by 3% or less, with a coefficient's size taken as at least 86 μV/K and at most 500.", "The values without an axis are for grains of all orientations side by side. In so low a symmetry the axes are the conductivity's principal ones, which are found anew at each doping and temperature. It can conduct under 5% as well along the third as it does at best, so the coefficient there is of little use.", "The highest power factor is sought among the dopings of 10¹⁷ to 10²¹ per cm³ that give the coefficient the carriers' own sign, and leave the Fermi level within 0.5 eV of the gap. At 600 and 900 K it is still rising at one of those limits."]}, "run_times": {"this_property": ["r²SCAN+SOC single point with band energies, 7 runs (16 atoms, 60 k-points): from 6 s (bands at 12 k-points) to 26 s (bands at 148 k-points) on 16 vCPUs, summing to 91 s.", "Gaussian-process model of a hybrid's correction to the bands, 3 runs: 2 to 4 s each on 4 vCPUs (AMD EPYC), summing to 9 s.", "HSE06+SOC single point with band energies, 2 runs (16 atoms, 30 k-points, light settings): 35 s (bands at 20 k-points) and 46 s (bands at 27 k-points) on 16 vCPUs (AMD EPYC).", "r²SCAN+SOC single point with band energies, 8 runs (16 atoms, 60 k-points): from 18 s to 63 s (both of those: bands at 165 k-points) on 16 vCPUs (Intel Xeon), summing to 4.8 min.", "BoltzTraP2, band interpolation and Boltzmann transport, 3 runs (16 atoms, 10 bands): from 28 s (890 irreducible k-points) to 49 s (1,762 irreducible k-points) on 4 vCPUs (AMD EPYC), summing to 1.9 min.", "BoltzTraP2, band interpolation and search for valleys (16 atoms, 10 bands, 449 irreducible k-points): 5 s on 4 vCPUs (AMD EPYC).", "Together these used 2.2 vCPU-hours."]}}